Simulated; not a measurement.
{"formula": "Ba3Br2F4", "space_group": "I4/mmm", "property": "electric field gradients and quadrupole couplings", "method": {"name": "r²SCAN", "program": "dft", "known_error": "In our tests on 74 crystals, 83 quadrupole couplings of various elements lay typically 10% from the measured ones, and within 25% four times in five, though small ones can be far off."}, "notes": ["The gradients are for atoms at rest. Vzz is the tensor's principal value of largest size. A coupling is the size of eQVzz/h, for the isotope's tabulated quadrupole moment Q (Stone, IAEA, INDC(NDS)-0833, 2021). A site's number counts its element's sites in the structure's order.", "The remaining notes are on the crystal's structure and ground state.", "The gap of a halide in r²SCAN is typically 25 to 35% too narrow, by our tests."], "structure": {"cell": {"a": 4.458, "c": 21.348}, "sites": [["Ba", "2a", 0, 0, 0], ["Ba", "4e", 0, 0, 0.3599], ["Br", "4e", 0, 0, 0.1973], ["F", "8g", 0, 0.5, 0.0705]], "relaxed_in": "r²SCAN", "starting_structure": "a calculated one, made by putting other elements into a structure from the Materials Project or the Crystallography Open Database and relaxing it with the learned potential PET-OMat"}, "values": {"sites": {"Ba1": {"Vzz_1e21_V_per_m2": 0.93, "asymmetry": 0.0, "isotope": "137Ba", "quadrupole_coupling_size_MHz": 5.3, "highest_NQR_line_MHz": 2.65}, "Ba2": {"Vzz_1e21_V_per_m2": 3.67, "asymmetry": 0.0, "isotope": "137Ba", "quadrupole_coupling_size_MHz": 20.9, "highest_NQR_line_MHz": 10.5}, "Br": {"Vzz_1e21_V_per_m2": -1.99, "asymmetry": 0.0, "Vzz_axis": "along c (towards a neighbouring Ba)", "isotope": "79Br", "quadrupole_coupling_size_MHz": 14.9, "highest_NQR_line_MHz": 7.44}, "F": {"Vzz_1e21_V_per_m2": 1.02, "asymmetry": 0.55}}}, "ground_state": {"method": "r²SCAN", "program": "dft", "energy_above_hull_meV_per_atom": 5, "magnetic_order": "none"}, "notes_on_the_results": {"notes": ["By Löwdin's projections, Br's p orbital along the axis of Vzz holds 1.82 electrons, and the two across it 1.81 each on average. These counts move charge from anions to cations, so they compare only between sites with like neighbours, and to about 0.03 electron. In our tests an imbalance of under 0.2 electron followed the gradient poorly."]}, "run_times": {"this_property": ["r²SCAN single point with electric field gradients (9 atoms, 243 k-points): 10 s on 4 vCPUs (Intel Xeon).", "r²SCAN single point (9 atoms, 243 k-points): 12 s on 4 vCPUs (Intel Xeon).", "Together these used 88 vCPU-seconds."]}}